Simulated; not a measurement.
{"formula": "SrCa12Ag6", "space_group": "Im-3", "property": "Bader charges", "method": {"name": "r²SCAN, with Bader's analysis of the density", "program": "our DFT code", "known_error": "In our tests on over 100 crystals, our DFT code's and VASP's mean charges of an element differed by 0.01 e in the median, and by about 0.3 e at most, in perchlorates, where our DFT code's match a calculation with all the electrons."}, "notes": ["A Bader charge is not an oxidation state: in a salt it's usually smaller, and in an alloy it also counts how the atoms share the space.", "Our own script averages the atoms' charges, and gives any maximum of the density on a bond between two like atoms of a non-metal or metalloid to those atoms.", "Electrons between the atoms, as in an electride, count as an atom's unless the density has a maximum there."], "values": {"mean_charges_e": {"Sr": -2.57, "Ca": 1.14, "Ag": -1.85}, "mean_basin_volumes_Å3": {"Sr": 98.9, "Ca": 21.9, "Ag": 47.7}}, "structure": {"cell": {"a": 10.898}, "sites": [["Sr", "2a", 0, 0, 0], ["Ca", "24g", 0, 0.1842, 0.3073], ["Ag", "12e", 0.1249, 0, 0.5]], "relaxed_in": "r²SCAN", "starting_structure": "a calculated one from the Alexandria database"}, "ground_state": {"method": "r²SCAN", "program": "our DFT code", "energy_above_hull_meV_per_atom": 67, "magnetic_order": "none"}, "run_times": {"this_property": ["Our DFT code, r²SCAN single point with Bader charges (19 atoms, 6×6×6 k-mesh): 21 s on 16 vCPUs (Intel Xeon)."]}}